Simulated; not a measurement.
{"formula": "AuGaSe2", "space_group": "I-42m", "property": "band gap", "method": {"name": "HSE06, without phonons or spin–orbit coupling, but for the values that name the coupling", "program": "dft", "known_error": "In our tests on 150 semiconductors to which it gave 1 to 4 eV, HSE06 missed the measured gap by 0.3 eV on average, and was up to about 1 eV too narrow in ionic ones."}, "notes": ["HSE06's band edges were sought on its k-mesh, at points where the ground state's bands lie at or near their edges, and where its own levels pointed to a narrower gap. So a place that symmetry doesn't fix is usually taken from those bands, and is only rough.", "The change that spin–orbit coupling makes to the gap is from HSE06 made self-consistent with it.", "In our tests on 16 gaps under 4 eV, HSE06 with the coupling was 0.2 eV narrower than measured on average, and it can be 1 eV narrower in an ionic crystal.", "Coordinates of k are in the reciprocal axes of the conventional cell."], "structure": {"cell": {"a": 5.609, "c": 13.138}, "sites": [["Au", "4e", 0, 0, 0.1064], ["Ga", "4d", 0, 0.5, 0.25], ["Se", "8i", 0.2023, 0.2023, 0.3616]], "relaxed_in": "r²SCAN+rVV10", "starting_structure": "a calculated one from the Open Quantum Materials Database"}, "values": {"band_gap_eV": 2.18, "gap_type": "indirect", "valence_top_at": "near k = (0.25, 0.25, 0)", "conduction_bottom_at": "Γ", "least_direct_gap_eV": 2.27, "least_direct_gap_at": "Γ", "band_gap_with_spin_orbit_eV": 2.09, "least_direct_gap_with_spin_orbit_eV": 2.25}, "ground_state": {"method": "r²SCAN+rVV10", "program": "dft", "energy_above_hull_meV_per_atom": 84, "band_gap_eV": 1.57, "band_gap_with_spin_orbit_eV": 1.51, "magnetic_order": "none"}, "run_times": {"this_property": ["HSE06 single point with band energies, 2 runs (8 atoms): 14 s (3×3×3 k-mesh, bands at 2 k-points) and 30 s (75 k-points, bands at 7 k-points) on 16 vCPUs (AMD EPYC).", "HSE06+SOC single point with band energies (8 atoms, 3×3×3 k-mesh, bands at 2 k-points): 1.8 min on 16 vCPUs (AMD EPYC).", "Together these used 41 vCPU-minutes."]}}